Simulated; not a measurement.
{"formula": "Ca2Mn2O5", "space_group": "Ima2", "property": "orbital make-up of the electronic states", "method": {"name": "r²SCAN+U (U = 1.7 eV on Mn), with Löwdin's projections of the states", "program": "our DFT code", "known_error": "In our tests on eleven compounds of Cr to Ni, VASP's U, which acts on other orbitals than our DFT code's, gave the d states 1 to 9 points more of the valence edge, in one made the lowest empty state another band's, and moved the d states' centre up by up to 0.4 eV and the anion's p down by up to 0.6 in the five where those were compared, while another choice of orbitals often changes a share by 10 to 60% of itself."}, "notes": ["Our DFT code projects the states on free atoms' orbitals, made orthogonal by Löwdin's method, and our own script averages over energy, so counts and shares are approximate.", "A shell's centre is the mean energy of the middle 80% of its filled states, over all its element's atoms, and its marks are the means around their 10% and 90% points. Its count includes its share of the bonds, so a formally empty shell has one too.", "What a shell has below the lowest energy that is counted, as in the 2s bands of N, O and F, is left out, so its count can be short.", "Energies are from the Fermi level, and states are counted down to −12 eV. A shell may have gaps between its marks, so its centre is a mean and needn't be a level. Weight in a distant band can pull a mark far out, and the centre too.", "The U lowers the filled states of the shell that it acts on and raises the empty ones, so these figures depend on its size.", "Densities of states are of both spins, and are converged to about 5%, except beside narrow peaks and in dips. Those at the Fermi level are averaged over about 0.1 eV, so beside a steep edge they take in its tail.", "The rest of the states lies in shells that aren't named, such as most elements' outer s, or in no orbital, as between the atoms. Most metals' empty p shells aren't projected on, so their neighbours' counts and shares take in part of that weight.", "The empty d shell of Ca is projected on for the shares, and not for the counts.", "The d shell of Ca is wide enough to take in part of the neighbours' states, so its weight at the Fermi level can be too high.", "The remaining notes are on the crystal's structure and ground state.", "r²SCAN+U can choose the wrong magnetic order, or give one to a crystal that really has none."], "caution": "The crystal's structure or ground state is in some doubt; see the notes after the results.", "values": {"filled_shells": {"Mn 3d": {"electrons_per_atom": 5.0, "centre_eV": -4.18, "lower_mark_eV": -6.4, "upper_mark_eV": -1.3}, "O 2p": {"electrons_per_atom": 5.2, "centre_eV": -3.79, "lower_mark_eV": -6.0, "upper_mark_eV": -1.9}}, "states_at_the_fermi_level_per_eV_per_atom": 0.23, "mean_states_per_eV_per_atom_in_ranges_from_the_fermi_level": {"−1.5 to 0 eV": 0.18, "−0.3 to 0 eV": 0.16, "0 to 0.3 eV": 0.19, "0 to 1.5 eV": 0.099}, "shares_at_the_fermi_level_percent": {"Mn 3d": 47, "O 2p": 46, "Ca 3d": 2, "the rest": 6}, "states_at_the_fermi_level_per_eV_per_atom_of_its_element": {"Ca 3d": 0.018, "Mn 3d": 0.48, "O 2p": 0.19}}, "structure": {"cell": {"a": 15.085, "b": 5.47, "c": 5.333}, "sites": [["Ca", "8c", 0.1077, 0.0201, 0], ["Mn", "4a", 0, 0, 0.4939], ["Mn", "4b", 0.25, 0.5576, 0.0386], ["O", "4b", 0.25, 0.5975, 0.4163], ["O", "8c", 0.0119, 0.7481, 0.2459], ["O", "8c", 0.1299, 0.0514, 0.4855]], "relaxed_in": "r²SCAN+U (U = 1.7 eV on Mn)", "starting_structure": "a calculated one from the Materials Project"}, "ground_state": {"method": "r²SCAN+U", "program": "our DFT code", "energy_above_hull_meV_per_atom": 73, "magnetic_order": "ferromagnetic", "kind_of_order_is_decided_in_this_method": false}, "notes_on_the_results": {"notes": ["Within 1.5 eV of the Fermi level the density of states, per eV and atom and averaged over about 0.1 eV, is highest (0.30) at the lower end of that range. Within 1.5 eV of the Fermi level it is lowest (0.058) at +1.05 eV.", "The remaining notes are on the crystal's structure and ground state.", "Another structure of this formula, one from the Materials Project in space group Pbam, lies 40 meV per atom below the crystal.", "The electrons with a U may settle in several states, and this is the lowest that a search found in this cell.", "The crystal comes out as a metal with its U, which suits insulators: a U favours moments, and an order of charges or orbitals that would open a gap can be missed."]}, "run_times": {"this_property": ["Our DFT code, r²SCAN+U single point with density of states, 2 runs (18 atoms, 7×7×7 k-mesh, 13×13×13 k-mesh for the density of states, spin-polarised): 3.3 to 3.8 min each on 16 vCPUs (AMD EPYC).", "Of these, the runs added for the analysis of the shells (methods run: r²SCAN+U) used 53 vCPU-minutes.", "Of these, the runs added for the analysis of the Fermi level (methods run: r²SCAN+U) used 61 vCPU-minutes.", "A calculation may also rest on runs that weren't added for it."]}}